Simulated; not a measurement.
{"material": "I4/mmm WSi₂(001) on P-42₁c Pd₄Se(001)", "family": "joints between two conductors", "design": {"substrate": "Pd4Se", "film": "WSi2", "fit": 1}, "method": "One abrupt interface between two stoichiometric slabs in vacuum, at 0 K, with the film strained to the substrate. Indices are on the axes of each space group's standard setting. Each crystal was relaxed beforehand in r²SCAN+rVV10 in VASP. The learned potential PET-MAD ranked its faces and endings, and with D3 chose the arrangement, and but for magnetic metals and some other magnets set the film's thinning and inner displacements and each slab's far face, which DFT holds as they are. r²SCAN+rVV10 in our DFT code (PAW, 480 eV, dipole correction) relaxed up to 6 Å on each side of the interface, and the same atoms of each slab alone, for up to three pairs of endings. The values are those of the pair with the highest work of separation less the cost of its two cuts, which is the potential's less what the bare slabs gain in DFT.", "check_against_measurements": {"summary": "The works were compared with published values for 30 pairs. The 6 pairs of solid elements, whose values rest on estimated surface energies, were 0.27 J/m² off (root mean square), but the 24 of a metal on a carbide, nitride or boride, mostly measured as liquid drops and then raised by 28% (the median by which the solid metals' calculated surface energies exceed their liquids' measured surface tensions), were 1.3 J/m² too high on average, and their differences hardly beat predicting none (1.15 against 1.26 J/m²). The work functions of 41 faces, nearly all of elements, were 0.31 eV off, and 0.11 eV too low on average. Works between other compounds, and the distance, are unchecked. About a fifth of the library was added after this comparison: most of its magnets, ordered alloys and semimetals, every crystal of over 24 atoms, and those with Pr, Nd or a noble gas.", "properties": {"work of separation": {"bar": "missed, with an error in a change of 1.18 J/m², against a bar of 0.45 and 1.44 for predicting no change", "least_change_taken_as_resolved": "1.45 J/m²"}, "contact potential": {"bar": "missed, with an error in a change of 0.41 eV, against a bar of 0.30 and 0.82 for predicting no change", "least_change_taken_as_resolved": "0.45 eV"}}}, "warnings": ["Nothing tests how far the two crystals would react in time, or whether this interface could be grown. Other faces, endings or oxygen contents can give very different values."], "substrate": {"formula": "Pd4Se", "space_group": "P-42_1c", "lattice_lengths_A": [5.255, 5.255, 5.677], "face": "(001)", "cells_in_the_ending": 1, "outer_planes_before_relaxing": "Pd₂, Pd₂ at 1.1 Å, Se at 2.0 Å, Pd₂ at 2.8 Å", "on_the_relaxed_bare_face": "each element's outermost atom lies at a depth of 0.0 Å for Pd and 1.7 Å for Se", "bare_work_function_eV": 4.77}, "film": {"formula": "WSi2", "space_group": "I4/mmm", "lattice_lengths_A": [3.204, 3.204, 7.795], "face": "(001)", "cells_in_the_ending": 1, "outer_planes_before_relaxing": "Si, W at 1.3 Å, Si at 2.6 Å", "on_the_relaxed_bare_face": "each element's outermost atom lies at a depth of 0.0 Å for Si and 1.2 Å for W", "note": "The lattice lengths are the unstrained crystal's, and the bare levels the strained film's.", "bare_work_function_eV": 4.6}, "fit": "5 cells of WSi₂(001) on 2 of Pd₄Se(001), with [2-10] along [110], in 55.2 Å² and 95 atoms; the film is strained by +3.7% and +3.7% in the plane and −1.2% along its normal", "values": {"work_of_separation_J_per_m2": 4.59, "shortest_distance_across_A": 2.25, "contact_potential_eV": -0.17}, "standard_errors": {}, "definitions": {"work_of_separation_J_per_m2": "The energy to part the interface into two relaxed slabs, with the film still strained.", "shortest_distance_across_A": "The shortest distance between an atom of the substrate and one of the film.", "contact_potential_eV": "The film's work function less the substrate's, on the bare faces that join."}, "search": ["the learned potential PET-MAD, with D3's dispersion, relaxed 48 placings of 3 pairs of endings, and has a work of separation of 4.62 J/m² for this one", "Pd₄Se ends, before relaxing and in one cell of its face, in Pd₂, Pd₂ at 1.1 Å, Se at 2.0 Å, Pd₂ at 2.8 Å", "WSi₂ ends, before relaxing and in one cell of its face, in Si, W at 1.3 Å, Si at 2.6 Å"], "other_endings": ["in the same DFT with Pd₄Se ending in Pd₂, Se at 0.9 Å, Pd₂ at 1.8 Å, Pd₂ at 2.8 Å, which ranks 1.12 J/m² behind: contact potential −0.34 eV and work of separation 3.60 J/m², with a bare work function of 4.95 eV for Pd₄Se and Si–Pd nearest across (its joined cell's furthest atom, of Pd, moved 0.26 Å)"], "bonding": "shortest distance across 2.25 Å (Si–Pd, the film's atom first); contacts within 1.17 times their covalent radii and 0.7 Å of both atoms' shortest: Si–Pd 21.7 per nm² at 2.25–2.42 Å, W–Pd 3.6 per nm² at 2.95 Å", "structure": {"cell_A": [[5.255, 5.255, 0.0], [-5.255, 5.255, 0.0], [0.0, 0.0, 38.4]], "symbols": "Se Pd Pd Pd Pd Se Pd Pd Pd Pd Se Pd Pd Pd Pd Se Pd Pd Pd Pd Se Pd Pd Pd Pd Se Pd Pd Pd Pd Se Pd Pd Pd Pd Se Pd Pd Pd Pd Se Pd Pd Pd Pd Se Pd Pd Pd Pd Si W Si Si W Si Si W Si Si W Si Si W Si Si W Si Si W Si Si W Si Si W Si Si W Si Si W Si Si W Si Si W Si Si W Si Si W Si", "substrate_atoms": 50, "positions_from_the_learned_potential_A": [[2.63, 2.63, 6.87], [-1.48, 5.99, 7.89], [1.49, 4.53, 7.89], [1.2, 1.9, 8.73], [-1.19, 8.62, 8.73], [-0.0, 0.0, 9.73], [1.96, 4.01, 10.61], [-1.96, 6.51, 10.61], [-0.68, 9.1, 11.66], [0.68, 1.41, 11.65], [2.63, 2.63, 12.54], [-1.41, 5.93, 13.42], [1.41, 4.58, 13.42], [1.22, 1.95, 14.49], [-1.22, 8.56, 14.49], [-0.0, 10.51, 15.35], [1.94, 4.05, 16.25], [-1.94, 6.46, 16.24], [-0.64, 9.1, 17.32], [0.64, 1.39, 17.32], [-2.63, 7.87, 18.1], [-1.32, 5.98, 19.27], [1.32, 4.51, 19.26], [1.19, 1.75, 20.1], [-1.18, 8.73, 20.1], [2.63, 7.88, 6.87], [3.78, 5.99, 7.89], [-3.76, 4.53, 7.89], [1.2, 7.15, 8.73], [-1.19, 3.37, 8.73], [-0.0, 5.26, 9.73], [-3.3, 4.01, 10.61], [3.3, 6.51, 10.61], [-0.68, 3.84, 11.66], [0.68, 6.67, 11.65], [2.63, 7.88, 12.54], [3.85, 5.93, 13.42], [-3.85, 4.58, 13.42], [1.22, 7.21, 14.49], [-1.22, 3.3, 14.49], [-0.0, 5.25, 15.34], [-3.3, 4.05, 16.21], [3.3, 6.45, 16.2], [-0.68, 3.91, 17.35], [0.68, 6.58, 17.36], [2.63, 7.88, 18.07], [3.82, 5.94, 19.14], [-3.83, 4.55, 19.14], [1.21, 7.2, 20.12], [-1.2, 3.28, 20.11], [-1.58, 4.72, 31.53], [0.53, 3.66, 30.35], [-1.58, 4.72, 29.08], [0.53, 3.67, 27.8], [-1.57, 4.72, 26.54], [0.51, 3.68, 25.25], [-1.57, 4.72, 23.92], [0.5, 3.64, 22.72], [-1.7, 5.06, 21.41], [-2.63, 7.87, 31.53], [-0.52, 6.82, 30.35], [-2.63, 7.87, 29.08], [-0.52, 6.82, 27.8], [-2.62, 7.87, 26.54], [-0.5, 6.81, 25.25], [-2.62, 7.87, 24.02], [-0.49, 6.85, 22.72], [-2.62, 7.87, 21.64], [0.53, 8.92, 31.53], [2.63, 7.87, 30.35], [0.53, 8.92, 29.08], [2.63, 7.87, 27.8], [0.53, 8.92, 26.54], [2.63, 7.87, 25.25], [0.57, 8.92, 23.94], [2.63, 7.87, 22.72], [0.73, 9.16, 21.39], [-0.52, 1.56, 31.53], [-3.68, 5.77, 30.35], [-0.52, 1.56, 29.08], [-3.67, 5.77, 27.8], [-0.52, 1.56, 26.54], [-3.68, 5.76, 25.28], [-0.56, 1.57, 23.94], [-3.71, 5.8, 22.78], [-0.73, 1.32, 21.39], [1.58, 5.77, 31.53], [3.68, 4.72, 30.35], [1.58, 5.77, 29.08], [3.68, 4.72, 27.8], [1.58, 5.77, 26.54], [3.69, 4.72, 25.28], [1.58, 5.76, 23.92], [3.72, 4.68, 22.78], [1.72, 5.42, 21.41]], "relaxed_positions_A": [[2.63, 2.63, 6.87], [-1.48, 5.99, 7.89], [1.49, 4.53, 7.89], [1.2, 1.9, 8.73], [-1.19, 8.62, 8.73], [-0.0, 0.0, 9.73], [1.96, 4.01, 10.61], [-1.96, 6.51, 10.61], [-0.68, 9.1, 11.66], [0.68, 1.41, 11.65], [2.63, 2.63, 12.54], [-1.41, 5.93, 13.42], [1.41, 4.58, 13.42], [1.22, 1.95, 14.49], [-1.22, 8.56, 14.49], [0.0, 10.51, 15.35], [1.93, 4.03, 16.23], [-1.93, 6.47, 16.23], [-0.64, 9.12, 17.33], [0.64, 1.38, 17.33], [-2.63, 7.88, 18.1], [-1.35, 5.94, 19.2], [1.35, 4.56, 19.2], [1.21, 1.8, 20.14], [-1.2, 8.69, 20.14], [2.63, 7.88, 6.87], [3.78, 5.99, 7.89], [-3.76, 4.53, 7.89], [1.2, 7.15, 8.73], [-1.19, 3.37, 8.73], [-0.0, 5.26, 9.73], [-3.3, 4.01, 10.61], [3.3, 6.51, 10.61], [-0.68, 3.84, 11.66], [0.68, 6.67, 11.65], [2.63, 7.88, 12.54], [3.85, 5.93, 13.42], [-3.85, 4.58, 13.42], [1.22, 7.21, 14.49], [-1.22, 3.3, 14.49], [0.0, 5.25, 15.36], [-3.29, 4.05, 16.22], [3.29, 6.45, 16.22], [-0.66, 3.88, 17.36], [0.66, 6.62, 17.37], [2.63, 7.88, 18.13], [3.85, 5.93, 19.15], [-3.85, 4.56, 19.15], [1.18, 7.21, 20.19], [-1.17, 3.28, 20.19], [-1.57, 4.72, 31.58], [0.53, 3.67, 30.39], [-1.57, 4.72, 29.13], [0.53, 3.67, 27.85], [-1.57, 4.72, 26.58], [0.52, 3.69, 25.3], [-1.58, 4.73, 23.94], [0.52, 3.64, 22.75], [-1.69, 5.12, 21.38], [-2.62, 7.87, 31.58], [-0.52, 6.82, 30.39], [-2.62, 7.87, 29.13], [-0.52, 6.82, 27.85], [-2.62, 7.87, 26.58], [-0.51, 6.8, 25.3], [-2.62, 7.87, 24.07], [-0.51, 6.85, 22.75], [-2.62, 7.87, 21.71], [0.53, 8.92, 31.58], [2.63, 7.87, 30.39], [0.53, 8.92, 29.13], [2.63, 7.87, 27.85], [0.53, 8.92, 26.58], [2.63, 7.87, 25.29], [0.58, 8.94, 23.97], [2.63, 7.87, 22.72], [0.72, 9.19, 21.38], [-0.52, 1.57, 31.58], [-3.68, 5.77, 30.39], [-0.52, 1.57, 29.13], [-3.67, 5.77, 27.85], [-0.52, 1.57, 26.58], [-3.67, 5.76, 25.32], [-0.57, 1.55, 23.96], [-3.7, 5.8, 22.78], [-0.72, 1.3, 21.38], [1.58, 5.77, 31.58], [3.68, 4.72, 30.39], [1.58, 5.77, 29.13], [3.68, 4.72, 27.85], [1.58, 5.77, 26.58], [3.68, 4.73, 25.32], [1.6, 5.76, 23.94], [3.71, 4.69, 22.78], [1.71, 5.36, 21.38]], "largest_force_eV_per_A": 0.016}, "run_times": ["structure search with the learned potential PET-MAD and D3 (95 atoms): 281 s on 16 vCPUs (AMD EPYC).", "r²SCAN+rVV10 relaxation of a slab in our DFT code, 5 runs (45 to 95 atoms): 16 to 236 s each on 16 vCPUs (AMD EPYC, Intel Xeon).", "r²SCAN+rVV10 single point of a slab in our DFT code, 5 runs (45 to 95 atoms): 17 to 286 s each on 16 vCPUs (Intel Xeon)."]}